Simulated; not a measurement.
{"film": "amorphous In–Zn oxide (In:Zn = 2:1)", "defect": "an oxygen vacancy", "series": "Oxygen vacancies in amorphous In–Zn oxide (In:Zn = 2:1), from site to site", "method": "Plane-wave PAW DFT in our DFT code, at the one k-point (¼, ¼, ¼) and at the film's own fixed lattice. r²SCAN found the structures, with the middle of a smooth cutoff at 330 eV in the searches and then at 540 eV. HSE06, DD-PBE0 and HISS are single points at those structures, at 510 eV. DD-PBE0 has 1/ε∞ = 0.246 of exact exchange, by the film's calculated ε∞, and HISS is a double range-separated hybrid. An even number of electrons was relaxed without spin, and then tested for a lower magnetic state in r²SCAN, but in the hybrids only at saddles with a narrow gap. \"HSE06, relaxed\" is no single point, but has each structure converged again in HSE06. At each charge DFT relaxed starting structures about the site, and for a full shell that stayed there a learned potential proposed more. The lowest form at the site was taken, which needn't be the lowest in the cell. Where hops were searched, it then settled, step by step, into any lower minimum that it reaches with its electrons kept, either over less than 0.2 eV or, if that minimum is no hop away, by a way no higher than its lowest hop. Values are for the settled form unless they say otherwise. A vacancy lies at that O site of the perfect film which is left over when all O are matched to those by the least movement, so it can move while trapped electrons stay on some of the same metals. An ionised one often settles at another site, and its main level then includes that move. Annealing, which wasn't done, would let an ionised one find lower sites and the glass close up further about it, and so raise its levels. A formation energy has the Fermi level at the conduction edge, counts O from ½O₂ and H from ½H₂ at rest, and has Kumagai and Oba's correction for a charge's images. A level (q/q′) is the Fermi level at which those charges tie. Levels are counted from the same method's conduction edge in the perfect cell, with its atoms at rest, so a negative one is in the gap and a positive one in the band. That edge is at Γ, from a 2×2×2 mesh. Electrons that spread over more than a quarter of the atoms are the band's, and give no value. Atoms' shares and charges, lengths and harmonic wavenumbers are r²SCAN's. A free energy adds the ideal gas and three modes for each atom that comes or goes, and no other change in the film's vibrations or edges. To see whether the glass itself had relaxed, each full shell's form was undone, with any missing O put back in the best of up to 25 holes. A form one hop away wasn't, and may include such a gain. It's the end of one of the lowest few hops, and others may end lower. In, Ga and Zn count as bonded to O within 2.65, 2.35 and 2.5 Å, and to H within 2.45, 2.2 and 2.25. A bond to O is broken or made if it passes that by 0.15 Å on both sides. Coordinates are in Å from the O, the vacant site, the H or the middle of two H.", "film's_making": "The film is modelled by 8 cubic, periodic and stoichiometric cells of 168 atoms, with no surface and no hydrogen of their own. A learned potential cooled each from a melt, at 30 K/ps from 1,900 to 700 K, at no pressure. Most compositions were cooled more slowly, but those like this one then tend to crystallise. r²SCAN relaxed the cells to zero pressure, though a cube keeps a shear stress of about 1 GPa, and aged them: it put a vacancy (neutral, and +2) or a proton at each O, or a hydride beside each metal atom, relaxed, undid that and relaxed again, and kept any form that was over 0.04 eV lower with no O–O or metal–metal bond. A wider search can still find lower ones. A sputtered or ALD film isn't made so, and its structure may differ.", "known_errors": "At 34 sites r²SCAN's search was repeated with twice the effort and another seed. Of their 60 forms, 49 kept their energy within 0.05 eV. Seven came out lower, by up to 0.4 eV (about 30% of r²SCAN's gap), and four higher, by up to 0.75. Forms in five compositions were relaxed again in cells eight times as large, in r²SCAN at the lower cutoff and with no new search. Some bare vacancies then gave their electrons to the band, and fell by 0.4 to 1.5 eV (30% of r²SCAN's gap or more), so the small cell can hold forms that a film wouldn't. They were all three neutral ones whose filled level lay within 0.3 eV of the conduction edge, three of 13 from there to 0.7, and seven of nine at +1 within 0.6, but none of 13 deeper forms. With electrons kept at the defect, 39 levels moved by 0.05 eV (root mean square; 4% of that gap), and 81 formation energies by 0.06, but 20 others, in which more than five atoms move over 0.5 Å, by 0.18 (15%). At the same structures, 16 r²SCAN levels differed in VASP by 0.04 eV, and 40 formation energies by 0.07 (root mean squares; 3 and 5% of the gap). From each method's conduction edge, 29 levels lay on average 0.57 eV higher in r²SCAN than in the RPA with G₀W₀'s edge, and 0.40 higher in HSE06 (19 and 14% of G₀W₀'s gap). DD-PBE0's and HISS's differed from the RPA's by 2 and 5% of it (root mean squares), though their gaps are 17% wider. Where the ionised vacancy barely stays at its site, how far it settles depends on the search. ", "lab_check": "We found no measured thermodynamic level or formation energy of this defect in an amorphous film, so those and their trends with composition are unchecked. In crystalline ZnO, each method makes the vacancy deep, with no stable +1 charge, as is observed. Its filled level's depth there was 32% (1.0 eV) less than its absorption peak's energy in HSE06, which misses our bar of 0.8 eV, and 9 to 11% less in DD-PBE0 and HISS. With no bar set, 53 neutral vacancies' filled levels in amorphous InGaZnO₄ were compared with the mean optical depths of states in two sorts of transistor, which were put down to vacancies only by comparison with DFT. On average HSE06's were 17 and 31% too shallow, DD-PBE0's 36 and 13% too deep, and HISS's within 15%. HSE06's gap of amorphous InGaZnO₄ is 21% under measured ones, and DD-PBE0's and HISS's are 8 to 9% over.", "cell": {"atoms": "In48 Zn24 O96", "side_Å": 13.02, "film's_density_g/cm³": 6.48}, "site": "cell 4, site 95 (In3), an O that was chosen at random, apart from its cell's others", "that_O_in_the_perfect_film": {"its_metals_(and_how_many_O_each_has)": "In at 2.08 Å (5 O), In at 2.09 Å (5 O), In at 2.16 Å (6 O)", "Bader_charge_e": -1.29, "electron's_potential_energy_over_the_mean_at_O_eV": 0.56, "atoms_within_3.5_Å_xyz": "O 0.00 0.00 0.00; In 0.55 -1.96 0.45; In -1.25 1.50 -0.75; In 1.71 1.27 0.30; O 0.52 2.57 -0.95; O 2.78 -0.51 0.61; O -2.38 1.30 1.08; O 0.87 1.60 2.32; Zn -2.81 -0.58 0.92; O 0.44 -1.83 2.49; O 1.20 -2.50 -1.50; O -2.73 -1.46 -0.94"}, "cell's_gap_eV": {"r²SCAN": 0.88, "HSE06": 1.9, "DD-PBE0": 2.55, "HISS": 2.79, "HSE06, relaxed": 1.97}, "calculated_static_permittivity_in_the_correction": 14.2, "charges": [{"charge": "+2", "starting_structures": "26, of which 2 went to another place or bonding", "film's_change": {"furthest_move": "O by 1.43 Å", "move_over_0.5_Å": "2 O and 1 Zn", "bonds_broken": "1 In–O and 2 Zn–O", "bonds_made": "1 In–O and 1 Zn–O"}, "atoms_within_3.5_Å_xyz": "In 0.64 -2.13 0.56; In -1.41 1.66 -0.83; In 1.92 1.36 0.38; O 0.52 2.26 -0.87; O 2.50 -0.60 0.62; O -2.27 1.28 1.02; O 0.79 1.56 2.20; O 1.11 -2.35 -1.45; O 0.25 -1.73 2.49; Zn -2.87 -0.57 1.03; O -2.67 -1.42 -0.75", "formation_energy_eV": {"r²SCAN": 2.63, "HSE06": 2.77, "DD-PBE0": 3.35, "HISS": 3.81, "HSE06, relaxed": 2.84}, "of_which_the_images'_correction_in_r²SCAN_eV": 0.4, "a_lower_form_one_hop_away": {"hop": "the vacancy moves", "barrier_in_r²SCAN_eV": 0.52, "formation_energy_eV": {"r²SCAN": 2.06, "HSE06": 2.08, "DD-PBE0": 2.67, "HISS": 2.95, "HSE06, relaxed": 2.19}}}, {"charge": "+1", "starting_structures": "3, of which 3 gave electrons to the conduction band", "no_form": "r²SCAN found none here, and the hybrids weren't tried."}, {"charge": "0", "starting_structures": "33, of which 16 gave electrons to the conduction band", "trapped_electrons": {"of_the_highest_filled_level": "In with 3 O has 24% (and gains 0.85 e), In with 4 O has 9% (and gains 0.27 e)", "closest_of_those_metals": "In–In at 3.34 Å, against 4.08 in the perfect film"}, "film's_change": {"furthest_move": "O by 0.85 Å", "move_over_0.5_Å": "1 O and 1 In", "bonds_broken": "1 In–O", "bonds_made": "2 In–O and 1 Zn–O"}, "atoms_within_3.5_Å_xyz": "In 0.07 -1.53 0.28; In -1.23 1.38 -0.71; In 1.89 1.36 0.36; O 0.56 2.37 -0.92; O -2.33 1.28 1.10; O 2.83 -0.46 0.59; O 0.90 1.65 2.27; O 0.75 -1.82 2.27; Zn -2.91 -0.57 0.94; O 1.11 -2.69 -1.20; O -2.77 -1.47 -0.93; O -2.21 1.00 -2.49", "trapped_electrons'_Kohn–Sham_level_eV": {"r²SCAN": -0.54, "HSE06": -1.07, "DD-PBE0": -1.69, "HISS": -1.58, "HSE06, relaxed": -1.11}, "formation_energy_eV": {"r²SCAN": 3.41, "HSE06": 3.21, "DD-PBE0": 3.22, "HISS": 3.72, "HSE06, relaxed": 3.21}}], "level_(+2/0)_from_the_conduction_edge_eV": {"r²SCAN": 0.39, "HSE06": 0.22, "DD-PBE0": -0.06, "HISS": -0.04, "HSE06, relaxed": 0.19}, "that_level_with_the_lower_forms_one_hop_away_eV": {"r²SCAN": 0.67, "HSE06": 0.57, "DD-PBE0": 0.28, "HISS": 0.39, "HSE06, relaxed": 0.51}, "stable_charge_at_the_conduction_edge,_before_any_hop": {"r²SCAN": "+2", "HSE06": "+2", "DD-PBE0": "0", "HISS": "0", "HSE06, relaxed": "+2"}, "those_methods_agree_on_it": false, "notes": ["In DD-PBE0 and HISS, the other charge is the stable one after that hop."], "note_on_the_runs": "A run of rough relaxations has up to four, with the time of all and the steps of the longest.", "run_times": ["rough r²SCAN relaxations of a search, in our DFT code, 19 runs (167 to 168 atoms): 55 to 530 s each on 4 vCPUs (AMD EPYC).", "relaxations with a learned potential, and not DFT, 2 runs (167 atoms): 6 to 7 s each on one shared H100.", "rough r²SCAN relaxations of a search, in our DFT code, 4 runs (167 to 168 atoms): 48 to 116 s each on 8 vCPUs (AMD EPYC).", "r²SCAN relaxation and single point, in our DFT code, 4 runs (167 to 168 atoms): 138 to 160 s each on 8 vCPUs (AMD EPYC).", "single points in HSE06, DD-PBE0, HISS, with the search for lower states, in our DFT code, 2 runs (167 to 168 atoms): 38 to 42 s each on one H200.", "HSE06 relaxation and single point, in our DFT code, 3 runs (167 to 168 atoms): 21 to 25 s each on one H200.", "single points in HSE06, DD-PBE0, HISS, with the search for lower states, in our DFT code (167 atoms): 45 s on one H100.", "the molecule O₂ in each method, in our DFT code (2 atoms): 246 s on 8 vCPUs (AMD EPYC).", "r²SCAN force constants by finite differences, in our DFT code (168 atoms): 208 s on 8 vCPUs (AMD EPYC).", "single points in r²SCAN, HSE06, DD-PBE0, HISS, with the search for lower states, in our DFT code (168 atoms): 123 s on one H200.", "single points in HSE06, with the search for lower states, in our DFT code (168 atoms): 38 s on one H200."]}